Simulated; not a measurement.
{"material": "I4₁md NbP(001) on P6₃/mmc PtSn(10-10)", "family": "joints between two conductors", "design": {"substrate": "PtSn", "film": "NbP", "fit": 1}, "method": "One abrupt interface between two stoichiometric slabs in vacuum, at 0 K, with the film strained to the substrate. Indices are on the axes of each space group's standard setting. Each crystal was relaxed beforehand in r²SCAN+rVV10 in VASP. The learned potential PET-MAD ranked its faces and endings, and with D3 chose the arrangement, and but for magnetic metals and some other magnets set the film's thinning and inner displacements and each slab's far face, which DFT holds as they are. On earlier builds of our DFT code (PAW, 480 eV, dipole correction), r²SCAN+rVV10 first relaxed up to 6 Å on each side of the interface, and the same atoms of each slab alone, for up to three pairs of endings. The reported pair is the one that then had the highest work of separation less the cost of its two cuts, which is the potential's less what the bare slabs gain in DFT. The (001) of NbP is cut with its metal outermost. Wherever its bare slab's outer plane isn't yet wholly of P, the method starts that slab again with its outer bilayer slid and turned over, so that each Nb lies over an atom of P in the next bilayer, and each P over one of Nb. The film is then joined to the substrate again. PET-MAD, with D3, tries 48 placings of the two relaxed slabs as rigid bodies, and r²SCAN+rVV10 relaxes the best. That cell ends 0.40 J/m² above the first, so the first is reported. In the reported joined cell, NbP's outer plane is still wholly of Nb. The other bare slab is the search's own, and may not be its lowest.", "check_against_measurements": {"summary": "The works were compared with published values for 30 pairs. The 6 pairs of solid elements, whose values rest on estimated surface energies, were 0.27 J/m² off (root mean square), but the 24 of a metal on a carbide, nitride or boride, mostly measured as liquid drops and then raised by 28% (the median by which the solid metals' calculated surface energies exceed their liquids' measured surface tensions), were 1.3 J/m² too high on average, and their differences hardly beat predicting none (1.15 against 1.26 J/m²). The work functions of 41 faces, nearly all of elements, were 0.31 eV off, and 0.11 eV too low on average. Works between other compounds, and the distance, are unchecked. About a fifth of the library was added after this comparison: most of its magnets, ordered alloys and semimetals, every crystal of over 24 atoms, and those with Pr, Nd or a noble gas.", "properties": {"work of separation": {"bar": "missed, with an error in a change of 1.18 J/m², against a bar of 0.45 and 1.44 for predicting no change", "least_change_taken_as_resolved": "1.45 J/m²"}, "contact potential": {"bar": "missed, with an error in a change of 0.41 eV, against a bar of 0.30 and 0.82 for predicting no change", "least_change_taken_as_resolved": "0.45 eV"}}}, "warnings": ["Nothing tests how far the two crystals would react in time, or whether this interface could be grown. Other faces, endings or oxygen contents can give very different values."], "caution": "Some of these results are doubtful; see the notes after them.", "substrate": {"formula": "PtSn", "space_group": "P6_3/mmc", "lattice_lengths_A": [4.128, 4.128, 5.466], "face": "(10-10)", "cells_in_the_ending": 1, "outer_planes_before_relaxing": "Sn, Pt₂ at 1.2 Å, Sn at 2.4 Å", "on_the_relaxed_bare_face": "each element's outermost atom lies at a depth of 0.0 Å for Sn and 1.1 Å for Pt", "bare_work_function_eV": 4.49}, "film": {"formula": "NbP", "space_group": "I4_1md", "lattice_lengths_A": [3.334, 3.334, 11.399], "face": "(001)", "cells_in_the_ending": 1, "outer_planes_before_relaxing": "Nb, P at 0.9 Å, Nb at 2.8 Å", "on_the_relaxed_bare_face": "each element's outermost atom lies at a depth of 0.0 Å for P and 0.9 Å for Nb", "note": "The lattice lengths are the unstrained crystal's, and the bare levels the strained film's.", "bare_work_function_eV": 4.58}, "fit": "6 cells of NbP(001) on 3 of PtSn(10-10), with [010] along [1-21-3], in 67.7 Å² and 108 atoms; the film is strained by +4.4% and −2.8% in the plane and −0.5% along its normal", "values": {"work_of_separation_J_per_m2": 1.45, "shortest_distance_across_A": 2.74, "contact_potential_eV": 0.09}, "standard_errors": {}, "definitions": {"work_of_separation_J_per_m2": "The energy to part the interface into two relaxed slabs, with the film still strained.", "shortest_distance_across_A": "The shortest distance between an atom of the substrate and one of the film.", "contact_potential_eV": "The film's work function less the substrate's, on the bare faces that join."}, "search": ["the learned potential PET-MAD, with D3's dispersion, relaxed 32 placings, and has a work of separation of 2.90 J/m² for this one, against its own bare slabs", "PtSn ends, before relaxing and in one cell of its face, in Sn, Pt₂ at 1.2 Å, Sn at 2.4 Å", "NbP ends, before relaxing and in one cell of its face, in Nb, P at 0.9 Å, Nb at 2.8 Å"], "other_endings": [], "bonding": "shortest distance across 2.74 Å (Nb–Sn, the film's atom first); contacts within 1.17 times their covalent radii and 0.7 Å of both atoms' shortest: Nb–Sn 11.8 per nm² at 2.74–3.08 Å, P–Sn 1.5 per nm² at 2.75 Å, Nb–Pt 13.3 per nm² at 2.91–3.50 Å", "structure": {"cell_A": [[4.128, 5.466, 0.0], [-8.256, 5.466, 0.0], [0.0, 0.0, 40.32]], "symbols": "Sn Pt Pt Sn Sn Pt Pt Sn Sn Pt Pt Sn Sn Pt Pt Sn Sn Pt Pt Sn Sn Pt Pt Sn Sn Pt Pt Sn Sn Pt Pt Sn Sn Pt Pt Sn Sn Pt Pt Sn Sn Pt Pt Sn Sn Pt Pt Sn P Nb P Nb P Nb P Nb P Nb P Nb P Nb P Nb P Nb P Nb P Nb P Nb P Nb P Nb P Nb P Nb P Nb P Nb P Nb P Nb P Nb P Nb P Nb P Nb P Nb P Nb P Nb P Nb P Nb P Nb", "substrate_atoms": 48, "positions_from_the_learned_potential_A": [[-4.13, 6.84, 6.83], [-2.07, 5.45, 7.89], [-2.07, 8.22, 7.89], [-4.13, 4.1, 9.03], [-2.06, 6.84, 10.23], [-4.13, 5.47, 11.4], [-4.13, 8.2, 11.41], [-2.06, 9.57, 12.58], [-4.13, 6.83, 13.77], [-2.06, 5.46, 14.95], [-2.07, 8.2, 14.95], [-4.13, 4.09, 16.11], [-2.07, 6.84, 17.32], [-4.07, 5.51, 18.47], [-4.15, 8.14, 18.74], [-6.16, 4.23, 19.24], [-0.0, 1.37, 6.83], [-6.2, 5.45, 7.89], [2.06, 2.76, 7.89], [-4.13, 9.57, 9.03], [-6.19, 6.84, 10.23], [4.13, 5.47, 11.4], [-0.0, 2.73, 11.41], [2.06, 4.1, 12.58], [0.0, 1.37, 13.77], [-6.2, 5.46, 14.94], [-6.19, 8.2, 14.96], [-4.13, 9.53, 16.17], [-6.15, 6.84, 17.3], [-0.05, 0.05, 18.47], [0.07, 2.68, 18.52], [2.07, 4.14, 19.5], [-0.0, 6.84, 6.83], [2.06, 5.45, 7.89], [-2.07, 2.76, 7.89], [-0.0, 4.1, 9.03], [-2.06, 1.37, 10.23], [-0.0, 5.47, 11.4], [-4.13, 2.73, 11.41], [-2.06, 4.1, 12.58], [0.0, 6.83, 13.77], [2.05, 5.46, 14.95], [-2.06, 2.74, 14.94], [-0.01, 4.12, 16.19], [2.04, 6.83, 17.29], [-0.0, 5.5, 18.67], [-0.05, 8.12, 18.5], [-2.1, 3.95, 19.29], [-5.49, 5.09, 33.49], [-3.08, 5.55, 32.6], [-2.39, 9.2, 30.67], [-4.12, 4.19, 29.7], [-3.78, 10.11, 27.83], [-5.5, 5.1, 26.9], [-6.87, 6.01, 25.0], [-4.47, 6.46, 24.06], [-5.49, 5.08, 22.18], [-3.09, 5.63, 21.34], [-2.74, 3.27, 33.49], [-0.33, 3.73, 32.6], [0.36, 7.37, 30.67], [-1.36, 2.36, 29.7], [-1.02, 8.29, 27.83], [-2.75, 3.27, 26.9], [-4.12, 4.19, 25.0], [-1.71, 4.64, 24.05], [-2.75, 3.3, 22.18], [-0.28, 3.75, 21.34], [0.01, 1.45, 33.49], [-5.83, 7.37, 32.6], [3.11, 5.55, 30.67], [-6.87, 6.01, 29.7], [1.73, 6.46, 27.83], [0.01, 1.45, 26.9], [-1.37, 2.37, 25.0], [1.03, 2.81, 24.05], [-0.0, 1.45, 22.13], [-5.83, 7.34, 21.24], [-3.43, 7.83, 33.49], [-1.02, 8.28, 32.6], [-4.46, 6.46, 30.67], [-2.05, 6.92, 29.7], [-5.84, 7.37, 27.83], [-3.43, 7.83, 26.9], [-4.82, 8.75, 25.0], [-2.4, 9.2, 24.06], [-3.46, 7.86, 22.21], [-1.02, 8.22, 21.38], [-0.68, 6.0, 33.49], [1.73, 6.46, 32.6], [-1.71, 4.64, 30.67], [0.7, 5.1, 29.7], [-3.09, 5.55, 27.83], [-0.68, 6.01, 26.9], [-2.06, 6.92, 25.0], [0.36, 7.38, 24.05], [-0.65, 5.98, 22.2], [1.7, 6.5, 21.2], [2.08, 4.18, 33.49], [-3.77, 10.1, 32.6], [1.05, 2.82, 30.67], [-4.8, 8.74, 29.7], [-0.34, 3.73, 27.83], [2.07, 4.19, 26.9], [0.7, 5.09, 25.0], [3.11, 5.57, 24.05], [2.07, 4.19, 22.24], [-3.82, 10.08, 21.34]], "relaxed_positions_A": [[-4.13, 6.84, 6.83], [-2.07, 5.45, 7.89], [-2.07, 8.22, 7.89], [-4.13, 4.1, 9.03], [-2.06, 6.84, 10.23], [-4.13, 5.47, 11.4], [-4.13, 8.2, 11.41], [-2.06, 9.57, 12.58], [-4.13, 6.83, 13.77], [-2.07, 5.47, 14.98], [-2.07, 8.19, 14.98], [-4.13, 4.09, 16.17], [-2.09, 6.84, 17.37], [-4.09, 5.5, 18.6], [-4.19, 8.14, 18.69], [-6.21, 4.19, 19.25], [-0.0, 1.37, 6.83], [-6.2, 5.45, 7.89], [2.06, 2.76, 7.89], [-4.13, 9.57, 9.03], [-6.19, 6.84, 10.23], [4.13, 5.47, 11.4], [-0.0, 2.73, 11.41], [2.06, 4.1, 12.58], [0.0, 1.37, 13.77], [-6.19, 5.46, 14.97], [-6.19, 8.2, 14.96], [-4.13, 9.54, 16.18], [-6.17, 6.83, 17.32], [-0.07, 0.05, 18.49], [0.05, 2.67, 18.53], [2.05, 4.14, 19.48], [-0.0, 6.84, 6.83], [2.06, 5.45, 7.89], [-2.07, 2.76, 7.89], [-0.0, 4.1, 9.03], [-2.06, 1.37, 10.23], [-0.0, 5.47, 11.4], [-4.13, 2.73, 11.41], [-2.06, 4.1, 12.58], [0.0, 6.83, 13.77], [2.06, 5.46, 14.96], [-2.07, 2.74, 14.96], [-0.0, 4.11, 16.18], [2.04, 6.84, 17.3], [0.01, 5.5, 18.59], [-0.04, 8.13, 18.62], [-2.07, 3.98, 19.31], [-5.47, 5.1, 33.55], [-3.06, 5.56, 32.66], [-2.37, 9.21, 30.73], [-4.09, 4.19, 29.76], [-3.75, 10.12, 27.89], [-5.47, 5.11, 26.96], [-6.86, 6.02, 25.04], [-4.46, 6.47, 24.1], [-5.47, 5.09, 22.23], [-3.11, 5.63, 21.35], [-2.72, 3.28, 33.55], [-0.31, 3.74, 32.66], [0.38, 7.38, 30.73], [-1.34, 2.37, 29.76], [-1.0, 8.29, 27.89], [-2.72, 3.28, 26.96], [-4.1, 4.19, 25.05], [-1.69, 4.65, 24.09], [-2.72, 3.3, 22.22], [-0.26, 3.75, 21.36], [0.04, 1.46, 33.55], [-5.81, 7.38, 32.66], [3.13, 5.56, 30.73], [-6.84, 6.02, 29.76], [1.75, 6.47, 27.89], [0.03, 1.46, 26.96], [-1.34, 2.38, 25.04], [1.07, 2.82, 24.07], [0.02, 1.46, 22.17], [-5.81, 7.32, 21.22], [-3.4, 7.84, 33.55], [-0.99, 8.29, 32.66], [-4.44, 6.47, 30.73], [-2.03, 6.93, 29.76], [-5.82, 7.38, 27.89], [-3.41, 7.84, 26.96], [-4.78, 8.76, 25.05], [-2.37, 9.21, 24.09], [-3.45, 7.85, 22.24], [-0.95, 8.24, 21.38], [-0.65, 6.01, 33.55], [1.76, 6.47, 32.66], [-1.68, 4.65, 30.73], [0.72, 5.11, 29.76], [-3.06, 5.56, 27.89], [-0.66, 6.02, 26.96], [-2.03, 6.93, 25.04], [0.39, 7.39, 24.09], [-0.62, 6.0, 22.22], [1.74, 6.53, 21.17], [2.1, 4.19, 33.55], [-3.75, 10.11, 32.66], [1.07, 2.83, 30.73], [-4.78, 8.75, 29.76], [-0.31, 3.74, 27.89], [2.09, 4.2, 26.96], [0.71, 5.1, 25.05], [3.12, 5.57, 24.07], [2.1, 4.2, 22.23], [-3.81, 10.1, 21.35]], "largest_force_eV_per_A": 0.057}, "notes_on_the_results": {"warnings": ["Alone, the slab of NbP has rearranged, moving an atom of Nb by 2.0 Å. Its bare levels are that slab's, and the work is measured against it.", "The new slab is one more start, and not a search of the face's reconstructions, and the second joined cell is one more placing. A lower joined cell would have a higher work, and could have another line-up and dipole. The comparison with measurements had each search's own bare slabs and joined cell, so it doesn't test a work that is found this way."]}, "run_times": ["structure search with the learned potential PET-MAD and D3 (108 atoms): 156 s on 16 vCPUs (AMD EPYC).", "r²SCAN+rVV10 relaxation of a slab in our DFT code, 3 runs (48 to 108 atoms): 69 to 407 s each on 16 vCPUs (Intel Xeon).", "r²SCAN+rVV10 single point of a slab in our DFT code, 3 runs (48 to 108 atoms): 109 to 376 s each on 16 vCPUs (Intel Xeon).", "r²SCAN+rVV10 single point of a slab in our DFT code, 2 runs (108 atoms): 271 to 365 s each on 32 vCPUs (AMD EPYC, Intel Xeon).", "r²SCAN+rVV10 single point of a slab in our DFT code, 3 runs (48 to 60 atoms): 60 to 86 s each on 16 vCPUs (AMD EPYC).", "r²SCAN+rVV10 relaxation of a slab in our DFT code (60 atoms): 80 s on 8 vCPUs (AMD EPYC).", "search of a film's placings with the learned potential PET-MAD and D3 (108 atoms): 47 s on 16 vCPUs (Intel Xeon).", "r²SCAN+rVV10 relaxation of a slab in our DFT code (108 atoms): 194 s on 16 vCPUs (AMD EPYC)."]}